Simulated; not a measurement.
{"formula": "Ba3Zn2Sb2As2", "space_group": "C2/m", "property": "plasma frequency and Fermi velocity", "method": {"name": "r²SCAN+rVV10", "program": "The DFT code and BoltzTraP2 26.3.1", "known_error": "In our tests on 28 metals, its plasma frequencies missed the measured ones by 13% in the median and were mostly too high, most of all in the magnets Fe and FeSn, at 1.7 and 2.6 times the measured."}, "notes": ["BoltzTraP2 interpolated the bands from 5126 irreducible k-points. The sums over the Fermi surface are at 300 K, without spin–orbit coupling. The plasma frequency is Drude's, unscreened. All electrons are taken to have one mean free path λ, which isn't calculated. Correlations that make electrons heavier are left out."], "caution": "Some of these results are doubtful; see the notes after them.", "structure": {"cell": {"a": 17.066, "b": 4.557, "c": 7.674, "beta": 113.27}, "sites": [["Ba", "2a", 0, 0, 0], ["Ba", "4i", 0.1534, 0, 0.5946], ["Zn", "4i", 0.326, 0, 0.0356], ["Sb", "4i", 0.4917, 0, 0.3117], ["As", "4i", 0.2065, 0, 0.157]], "relaxed_in": "r²SCAN+rVV10", "starting_structure": "a calculated one, made by putting other elements into a structure from the Materials Project or the Crystallography Open Database and relaxing it with the learned potential PET-OMat"}, "values": {"plasma_frequency_eV": 1.11, "rms_fermi_velocity_1e5_m_per_s": 4.29, "resistivity_times_mean_free_path_1e-16_ohm_m2": 179, "lowest_plasma_frequency_eV": 0.22, "highest_plasma_frequency_eV": 1.44, "resistivity_times_mean_free_path_along_best_axis_1e-16_ohm_m2": 113, "resistivity_times_mean_free_path_along_worst_axis_1e-16_ohm_m2": null}, "ground_state": {"method": "r²SCAN+rVV10", "program": "dft", "energy_above_hull_meV_per_atom": 44, "magnetic_order": "none"}, "notes_on_the_results": {"notes": ["The plasma frequency is 1.44 eV along c, 1.27 along b and 0.22 normal to the bc plane, with a root mean square of 1.11. On their own k-mesh, these sums have 0.079 states per eV and atom at the Fermi level.", "The resistivity times λ is 113 × 10⁻¹⁶ Ω m² along c, 130 along b and 3800 normal to the bc plane, with a harmonic mean of 179. A product of over 999 isn't given as a value, since it is only rough, and the k-mesh's noise can make it far too low.", "In this method it has few carriers, whose number rests on a slight overlap of the bands, so these figures are only rough.", "The remaining notes are on the crystal's structure and ground state.", "The ground state's bands, in r²SCAN+rVV10, touch or overlap only slightly, and that functional can close a real gap."]}, "run_times": {"this_property": ["r²SCAN+rVV10 single point with band energies, 10 runs (9 atoms, 160 k-points): from 11 s (bands at 86 k-points) to 79 s (bands at 2,563 k-points) on 16 vCPUs (AMD EPYC), summing to 5.3 min.", "BoltzTraP2, band interpolation and Boltzmann transport, 4 runs (9 atoms, 2 bands): from 2 s (86 irreducible k-points) to 15 s (1,690 irreducible k-points) on 4 vCPUs (AMD EPYC), summing to 24 s.", "BoltzTraP2, band interpolation and Boltzmann transport (9 atoms, 2 bands, 5,126 irreducible k-points): 2.5 min on 32 vCPUs (AMD EPYC).", "Together these used 2.8 vCPU-hours."]}}